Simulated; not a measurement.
{"formula": "TiBO3", "space_group": "C2/c", "property": "effective masses", "method": {"name": "r²SCAN+U without spin–orbit coupling or phonons, as the bare bands' conductivity masses, averaged over each edge's carriers at 300 K", "program": "The DFT code and BoltzTraP2 26.3.1"}, "notes": ["A carrier's mass is the harmonic mean over directions.", "The distance to the next band is the least at one k-point, among the states within 0.1 eV of the edge.", "A density-of-states mass is that of one band with both spins which would hold as many carriers.", "The moments are held in their order, which a real crystal may have lost at 300 K. Another order, even of nearly the same energy, can halve or double a heavy mass.", "These masses can depend strongly on the U, and with the same U two codes differed by a quarter in one of our tests. Real carriers in such a crystal may hop as small polarons, which are left out.", "Coordinates of k are in the reciprocal axes of the conventional cell.", "The remaining notes are on the crystal's structure and ground state.", "r²SCAN+U can choose the wrong magnetic order, or give one to a crystal that really has none.", "A U can give moments to a compound with one d electron that really has none, as it does the metal SrVO₃, and VO₂, whose ions really pair.", "With a U, an order of the d orbitals can distort a crystal far more than it really does."], "caution": "Some of these results are doubtful; see the notes after them.", "values": {"electron_mass_mₑ": 4.2, "electron_masses_by_direction_mₑ": {"at 6° from the normal to the ab plane": 2.9, "along b": 5.4, "at 6° from a": 5.4}, "electron_density_of_states_mass_mₑ": 4.5, "effective_density_of_conduction_states_at_300_K_per_cm3": 2.4e+20, "conduction_bottom_at": "Γ", "distance_to_the_next_conduction_band_of_its_spin_eV": 0.06, "distance_to_the_conduction_bottom_of_the_other_spin_eV": 0.52, "hole_mass_mₑ": 4.5, "hole_masses_by_direction_mₑ": {"normal to the bc plane": 3.0, "along c": 5.9, "along b": 6.3}, "hole_density_of_states_mass_mₑ": 4.3, "effective_density_of_valence_states_at_300_K_per_cm3": 2.3e+20, "valence_top_at": "near k = (0.27, 0, −0.39)", "distance_to_the_next_valence_band_of_its_spin_eV": 0.09, "distance_to_the_valence_top_of_the_other_spin_eV": 2.69}, "structure": {"cell": {"a": 8.184, "b": 4.633, "c": 5.675, "beta": 118.16}, "sites": [["Ti", "4c", 0.25, 0.25, 0], ["B", "4e", 0, 0.2503, 0.25], ["O", "4e", 0, 0.5468, 0.25], ["O", "8f", 0.1458, 0.0997, 0.2514]], "relaxed_in": "r²SCAN+U (U = 1.4 eV on Ti)", "starting_structure": "a measured one from the Crystallography Open Database"}, "ground_state": {"method": "r²SCAN+U", "program": "dft", "energy_above_hull_meV_per_atom": 0, "magnetic_order": "ferromagnetic", "kind_of_order_is_decided_in_this_method": false}, "notes_on_the_results": {"notes": ["HSE06 puts the conduction bottom at zone-boundary point k = (0.5, 0.5, −0.5), so the electrons' masses may differ from these.", "The remaining notes are on the crystal's structure and ground state.", "The crystal's relaxation began in space group R-3c with 10 atoms in the primitive cell, and didn't keep that symmetry.", "The magnetic order is undecided, since the lowest states are too close to rank with confidence.", "The gap depends on the order: in r²SCAN+U and on the same k-points, another state, with opposed spins and no net moment, has a gap that is 0.28 eV wider."], "on_the_method": {"known_error": "We have no test on magnets or on bands as narrow as its electrons' and holes', whose masses depend strongly on the functional and the U, and whose real carriers often hop as small polarons."}}, "run_times": {"this_property": ["r²SCAN+U single point with band energies, 6 runs (10 atoms, 400 k-points, spin-polarised): from 7 s (bands at 1 k-point) to 12 s (bands at 300 k-points) on 16 vCPUs (AMD EPYC), summing to 60 s.", "BoltzTraP2, band interpolation and Boltzmann transport (10 atoms, 6 bands, 478 irreducible k-points): 18 s on 4 vCPUs (AMD EPYC).", "Together these used 17 vCPU-minutes."]}}